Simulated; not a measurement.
{"molecule": "As(NH2)3", "what": "How triaminoarsine ionises, takes up an electron and breaks into ions, in the gas", "formula": "H6AsN3", "ligands": {"NH2": "amido"}, "about": "Each species is calculated as one molecule in vacuum, in its lowest form found. Molecules are chosen to fill series, and some have never been made.", "series": ["The ions of M(NH2)3, in the gas", "The ions of AsX3, in the gas", "The ions of AsH₃₋ₙ(NH2)ₙ, in the gas", "The ions of As(NH2)ₙ, in the gas", "Ions by the loss of NH2 from M(NH2)3, in the gas", "Ions by the loss of X from AsX3, in the gas", "Ions by the loss of NH2 from As(NH2)ₙ, in the gas"], "method": {"program": "PySCF 2.15.1, with density fitting. Our own code converges most of its orbitals, by direct minimisation, moves the atoms, and does some of its sums in a faster order.", "structures": "Relaxed in ωB97X-D3(BJ) and def2-TZVP (def2-SVP on C and H past 12 atoms), with core potentials beyond Kr, and with diffuse s and p functions for an anion. Differences of its forces gave the harmonic vibrations. Hirshfeld's charges and spins rest on spherical, spin-restricted Hartree–Fock atoms in their ground configurations, with fractional fillings.", "search": "A neutral's shapes, conformers and spins were searched with the learned potential OrbMol-v2, and then with DFT. Each ion was relaxed in its likely spins, first in def2-SVP, from the neutral's structure, from forms that the potential proposed and, with up to 8 atoms, from stretched and bent ones. It's the lowest form that any start reached, even if its bonds changed. Other isomers weren't searched for, and may lie lower.", "energies": "Differences of single points on those structures, with all electrons and scalar relativity (X2C), in x2c-TZVPPall with diffuse s, p and d functions (on H, x2c-TZVPall with a diffuse s). Each electronic state is the lowest found in ωB97X-D3(BJ), and the other methods start from it. Open shells are unrestricted, and so is a singlet where that was found to lower it. The main method is ωB97M-V, whose VV10 term is added after convergence, and B2GP-PLYP is a double hybrid. Each species has the spin that is lowest in ωB97M-V, unless all three other functionals put another lower. PBE0, and r²SCAN more so, tend to spread a hole or an extra electron too widely, which makes such ions too stable. An anion counts only if it holds its electron, in ωB97M-V and at its own structure, since the energy of one that doesn't depends on the basis.", "CCSD(T)": "On BHandHLYP's determinant of the same state, in x2c-QZVPPall with diffuse s to f functions (on H, x2c-TZVPPall with diffuse s and p). The empty orbitals are cut to the natural ones with fillings over about 10⁻⁴, and MP2 adds the rest. The valence is correlated, with the outer core of groups 1 to 12 and the filled d shell of groups 13 and 14. It isn't extrapolated to a complete basis.", "shared_terms": "Every method's value includes the same spin–orbit shift, from two-component X2C with Boettger's screening, in a split-valence basis, with 30% exact and 70% non-collinear Slater exchange, whose spin part is scaled where a transition metal's spin would otherwise change. In tests that scaling itself lowered a state by up to 0.14 eV (2% of an ionisation energy), and which states had it isn't recorded. The shift can also miss much of a degenerate level's lowering, which matters most in small radicals of heavy metals. Adiabatic values and thresholds are for 0 K, with the same unscaled zero-point energies. Vertical ones have none. An affinity is positive where the anion lies below the neutral.", "neutrals_whose_search_was_refined_in_PBE0-D3(BJ)_in_dft": ["As(NH2)3", "As(NH2)2", "NH2"]}, "checks_against_measurements": ["On 58 measured vertical ionisation energies of main-group molecules (all closed-shell, and mostly halides, hydrides and organics), ωB97M-V is off by a mean of 0.14 eV (1.3%), which passes the limit of 3% that was set beforehand, as do its trends. It had no case like this one, so this counts as unchecked.", "On 34 measured adiabatic ionisation energies of main-group molecules (mostly small hydrides, halides and alkyls, and none of Ga, In, Sn or Zn), ωB97M-V is off by a mean of 0.16 eV (1.6%), which passes the limit of 3% that was set beforehand, as do its trends. It had no case like this one, so this counts as unchecked.", "On 16 measured thresholds of dissociative ionisation (of halomethanes, three hydrides and three carbonyls), ωB97M-V is off by a mean of 0.25 eV (2.1%), which passes the limit of 3% that was set beforehand, as do its trends. It had no case like this one, so this counts as unchecked.", "Vertical affinities and the other thresholds have no check of their own."], "check_of_the_search": "120 of these molecules, of up to 25 atoms, were drawn at random and calculated again from other starts, with twice the search. Of 63 main-group ones, 59 kept their ionisation energies and adiabatic affinity within 0.05 eV (about 0.5% of an ionisation energy), and in 1 a value changed by over 0.2 eV or only one search found the ion. Of 57 with a transition metal, 54 kept their ionisation energies and adiabatic affinity within 0.05 eV (about 0.5% of an ionisation energy), and in none a value changed by over 0.2 eV or only one search found the ion.", "check_in_a_second_code": "Psi4 1.11 repeated ωB97M-V's single points for 56 small molecules drawn at random, from its own first guess and with no search for the electronic state. Of 99 adiabatic ionisation energies and affinities, 88 agree within 0.02 eV (about 0.2% of an ionisation energy, or 1% of an affinity), and 9 differ by over 0.1 eV. In 8 of those Psi4's total energies are the higher, as they would be if it stopped in a higher state. The median difference is 0.3 meV. ", "ionisation": {"vertical_ionisation_energy": {"eV": {"ωB97M-V": 8.86, "PBE0-D3(BJ)": 8.69, "r²SCAN-D4": 8.55, "B2GP-PLYP-D3(BJ)": 8.87, "CCSD(T)": 8.94}, "agreement": "They agree on its sign, and span 0.39 eV (4% of ωB97M-V's).", "of_which_eV": {"spin–orbit": 0.0}}, "adiabatic_ionisation_energy": {"eV": {"ωB97M-V": 8.11, "PBE0-D3(BJ)": 7.92, "r²SCAN-D4": 7.83, "B2GP-PLYP-D3(BJ)": 8.06, "CCSD(T)": 8.17}, "agreement": "They agree on its sign, and span 0.34 eV (4% of ωB97M-V's).", "of_which_eV": {"zero-point": 0.0, "spin–orbit": 0.0}}, "the_ion's_relaxation_from_the_neutral's_structure_in_ωB97M-V_eV": -0.75, "the_orbital_that_is_emptied_in_ωB97M-V": {"percent_on": {"N 2p": 52, "As 4p": 28, "As 4s": 12}, "rms_radius_Å": 1.8, "without_that_electron_it_is_a": "doublet"}}, "attachment": {"notes": ["At the neutral's structure, As(NH2)3⁻ isn't bound in these calculations, so no vertical affinity is given.", "No form of As(NH2)3⁻ was found that holds its electron and lies less than 1 eV above As(NH2)3, in ωB97X-D3(BJ) and without zero-point energy."]}, "breaking": {"a_threshold_is": "The least energy that an electron has to bring, for two parts at rest in their lowest forms. An ion can appear later than that, since no barrier or rate of breaking is calculated, and attachment happens only at the molecule's resonances, which aren't calculated either. A negative threshold means that the step gives out energy. To break a bond into neutrals or an ion pair, an electron usually has to excite the molecule first, which can take several eV more than the energy given. Only the breaks that are listed were calculated, and another, such as one within a ligand or the loss of H2 or HX, may need less.", "breaks": [{"parts": [{"species": "As(NH2)2", "name": "diamidoarsenic", "spins": {"As(NH2)2": "doublet", "As(NH2)2⁺": "singlet", "As(NH2)2⁻": "singlet"}, "in_ωB97M-V_eV": {"adiabatic ionisation energy": 6.32, "adiabatic electron affinity": 0.62}}, {"species": "NH2", "name": "amino radical", "spins": {"NH2": "doublet", "NH2⁺": "triplet", "NH2⁻": "singlet"}, "in_ωB97M-V_eV": {"adiabatic ionisation energy": 11.11, "adiabatic electron affinity": 0.67}}], "thresholds": [{"bond dissociation energy at 0 K": "As(NH2)3 → As(NH2)2 + NH2", "eV": {"ωB97M-V": 2.99, "PBE0-D3(BJ)": 2.9, "r²SCAN-D4": 2.8, "B2GP-PLYP-D3(BJ)": 2.96, "CCSD(T)": 3.03}, "agreement": "They agree on its sign, and span 0.23 eV (8% of ωB97M-V's).", "of_which_eV": {"zero-point": -0.23, "spin–orbit": 0.0}}, {"dissociative ionisation": "e⁻ + As(NH2)3 → As(NH2)2⁺ + NH2 + 2 e⁻", "eV": {"ωB97M-V": 9.31, "PBE0-D3(BJ)": 9.29, "r²SCAN-D4": 9.18, "B2GP-PLYP-D3(BJ)": 9.27, "CCSD(T)": 9.39}, "agreement": "They agree on its sign, and span 0.21 eV (2% of ωB97M-V's).", "of_which_eV": {"zero-point": -0.18, "spin–orbit": 0.0}, "dissociation_energy_of_As(NH2)3⁺_into_these_in_ωB97M-V_eV": 1.2}, {"dissociative ionisation": "e⁻ + As(NH2)3 → As(NH2)2 + NH2⁺ + 2 e⁻", "eV": {"ωB97M-V": 14.1, "PBE0-D3(BJ)": 13.99, "r²SCAN-D4": 13.88, "B2GP-PLYP-D3(BJ)": 14.04, "CCSD(T)": 14.16}, "agreement": "They agree on its sign, and span 0.28 eV (2% of ωB97M-V's).", "of_which_eV": {"zero-point": -0.29, "spin–orbit": 0.0}, "dissociation_energy_of_As(NH2)3⁺_into_these_in_ωB97M-V_eV": 5.99}, {"dissociative attachment": "e⁻ + As(NH2)3 → As(NH2)2⁻ + NH2", "eV": {"ωB97M-V": 2.38, "PBE0-D3(BJ)": 2.38, "r²SCAN-D4": 2.3, "B2GP-PLYP-D3(BJ)": 2.39, "CCSD(T)": 2.37}, "agreement": "They agree on its sign, and span 0.09 eV (4% of ωB97M-V's).", "of_which_eV": {"zero-point": -0.24, "spin–orbit": 0.0}}, {"dissociative attachment": "e⁻ + As(NH2)3 → As(NH2)2 + NH2⁻", "eV": {"ωB97M-V": 2.32, "PBE0-D3(BJ)": 2.36, "r²SCAN-D4": 2.27, "B2GP-PLYP-D3(BJ)": 2.31, "CCSD(T)": 2.31}, "agreement": "They agree on its sign, and span 0.09 eV (4% of ωB97M-V's).", "of_which_eV": {"zero-point": -0.24, "spin–orbit": 0.0}}, {"ion pair": "e⁻ + As(NH2)3 → As(NH2)2⁺ + NH2⁻ + e⁻", "eV": {"ωB97M-V": 8.64, "PBE0-D3(BJ)": 8.75, "r²SCAN-D4": 8.65, "B2GP-PLYP-D3(BJ)": 8.62, "CCSD(T)": 8.66}, "agreement": "They agree on its sign, and span 0.13 eV (2% of ωB97M-V's).", "of_which_eV": {"zero-point": -0.19, "spin–orbit": 0.0}}]}], "notes": ["In ωB97M-V the lowest dissociative ionisation here is e⁻ + As(NH2)3 → As(NH2)2⁺ + NH2 + 2 e⁻, at 9.31 eV. It's the lowest in the other methods too.", "In ωB97M-V the lowest dissociative attachment here is e⁻ + As(NH2)3 → As(NH2)2 + NH2⁻, at 2.32 eV. It's the lowest in the other methods too."]}, "structures": [{"species": "As(NH2)3", "spin": "singlet", "in_ωB97X-D3(BJ)": {"parts": [{"part": "As", "count": 1, "Hirshfeld_charge_e": 0.3}, {"part": "NH2", "count": 2, "distances_Å": {"As–N": 1.84}, "Hirshfeld_charge_e": -0.11}, {"part": "NH2", "count": 1, "distances_Å": {"As–N": 1.854}, "Hirshfeld_charge_e": -0.09}], "angles_degrees": {"N–As–N": [91, 108]}, "zero_point_energy_eV": 2.157, "atoms_Å": "As 0.000 0.000 0.000; N -1.387 -0.126 1.202; H -1.123 0.016 2.167; H -2.204 0.423 0.964; N -1.133 -0.383 -1.417; H -0.643 -0.290 -2.300; H -1.488 -1.329 -1.344; N 0.149 1.754 -0.533; H 0.759 2.319 0.041; H -0.734 2.223 -0.694"}}, {"species": "As(NH2)3⁺", "spin": "doublet", "⟨S²⟩_in_ωB97M-V": 0.76, "starts_relaxed": {"by the learned potential": 28, "by DFT": 2}, "in_ωB97X-D3(BJ)": {"parts": [{"part": "As", "count": 1, "Hirshfeld_charge_e": 0.6, "Hirshfeld_spin": 0.41}, {"part": "NH2", "count": 3, "distances_Å": {"As–N": 1.783}, "Hirshfeld_charge_e": 0.13, "Hirshfeld_spin": 0.2}], "angles_degrees": {"N–As–N": [104]}, "zero_point_energy_eV": 2.154, "atoms_Å": "As 0.000 0.000 0.000; N -1.325 0.149 1.184; H -1.072 0.165 2.166; H -2.145 -0.419 0.999; N -0.764 -0.752 -1.426; H -0.636 -0.258 -2.303; H -0.678 -1.756 -1.524; N 0.330 1.677 -0.510; H 1.261 1.885 -0.851; H -0.036 2.400 0.100"}}], "run_times": ["ωB97X-D3(BJ) relaxations of a neutral species, with its vibrations, and its single points in four functionals and with spin–orbit coupling, and its ions at that structure, its Hartree–Fock orbitals and its dipole in small fields, in PySCF, 3 runs (3 to 10 atoms): 36 to 587 s each on 4 vCPUs (AMD EPYC).", "CCSD(T) in a quadruple-zeta basis, in PySCF, 2 runs (10 atoms): 219 to 272 s each on 8 vCPUs (AMD EPYC).", "search over the ions' shapes, conformers and spins, with the learned potential OrbMol-v2, 3 runs (3 to 10 atoms): 16 to 81 s each on 4 vCPUs (AMD EPYC).", "ωB97X-D3(BJ) relaxations of a cation, with its vibrations, and its single points in four functionals and with spin–orbit coupling, in PySCF, 3 runs (3 to 10 atoms): 22 to 1,025 s each on 4 vCPUs (AMD EPYC).", "ωB97X-D3(BJ) relaxations of an anion, in PySCF (10 atoms): 503 s on 4 vCPUs (AMD EPYC).", "CCSD(T) in a quadruple-zeta basis, in PySCF, 6 runs (3 to 7 atoms): 9 to 173 s each on 4 vCPUs (AMD EPYC).", "ωB97X-D3(BJ) relaxations of an anion, with its vibrations, and its single points in four functionals and with spin–orbit coupling, in PySCF, 2 runs (3 to 7 atoms): 26 to 391 s each on 4 vCPUs (AMD EPYC)."]}